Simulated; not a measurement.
{"formula": "Y4RhSe2S", "space_group": "P2/m", "property": "Bader charges", "method": {"name": "r²SCAN, with Bader's analysis of the density", "program": "our DFT code", "known_error": "In our tests on over 100 crystals, our DFT code's and VASP's mean charges of an element differed by 0.01 e in the median, and by about 0.3 e at most, in perchlorates, where our DFT code's match a calculation with all the electrons."}, "notes": ["Sites are numbered by element in the order of the structure's list, and are given only where an element's atoms differ by 0.05 e or more.", "A Bader charge is not an oxidation state: in a salt it's usually smaller, and in an alloy it also counts how the atoms share the space.", "Our own script averages the atoms' charges, and gives any maximum of the density on a bond between two like atoms of a non-metal or metalloid to those atoms.", "Electrons between the atoms, as in an electride, count as an atom's unless the density has a maximum there."], "values": {"mean_charges_e": {"Y": 1.74, "Rh": -2.3, "Se": -1.51, "S": -1.64}, "charges_of_unlike_sites_e": {"Y1": 1.77, "Y2": 1.71}, "mean_basin_volumes_Å3": {"Y": 15.8, "Rh": 32.6, "Se": 32.3, "S": 28.0}}, "structure": {"cell": {"a": 7.062, "b": 3.974, "c": 7.103, "beta": 109.2}, "sites": [["Y", "2m", 0.2517, 0, 0.7677], ["Y", "2n", 0.2324, 0.5, 0.2239], ["Rh", "1a", 0, 0, 0], ["Se", "1f", 0, 0.5, 0.5], ["Se", "1g", 0.5, 0, 0.5], ["S", "1e", 0.5, 0.5, 0]], "relaxed_in": "r²SCAN", "starting_structure": "a calculated one from the Alexandria database"}, "ground_state": {"method": "r²SCAN", "program": "our DFT code", "energy_above_hull_meV_per_atom": 30, "magnetic_order": "none"}, "run_times": {"this_property": ["Our DFT code, r²SCAN single point with Bader charges (8 atoms, 480 k-points): 13 s on 16 vCPUs (AMD EPYC)."]}}